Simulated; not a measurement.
{"material": "amorphous SiO₂/largely crystalline HfO₂ with an oxide layer of 50% La and 50% Ra", "family": "dipole layers between amorphous silica and largely crystalline hafnia", "design": {"dopant": "La", "codopant": "Ra", "share": 50}, "added_cations_1e14_per_cm2": {"La": 3.63, "Ra": 3.63}, "method": "Learned potentials made this structure. NEP89 quenched the two films, and PET-MAD relaxed them, and then, with every mass set to 25 u, melted the middle of the stack at 5000 K, held it at 3200 K for 4.5 ps, cooled it to 1400 K in 9 ps and then to 100 K, and relaxed it. r²SCAN at 500 eV (PAW, Γ point, dipole correction) then relaxed it for up to 12 steps, towards 0.12 eV/Å. Atoms tagged 0 stayed where the potentials put them, and those tagged 2 moved as one body. The undoped stacks' and crystalline oxides' values were calculated beforehand in the DFT code, with the same PAW files. A threshold shift is the vacuum step of a blank, which is the same stack with a layer of HfO₂, less this stack's.", "check_against_measurements": "This method missed its check: for six elements, differences between mean shifts were 0.32 V off, where 0.25 was allowed and predicting no change gives 0.44. That supports a large change's direction, and not its size. The other quantities are unchecked. No measured shift was compared for Ra.", "limits": "There is no silicon channel, gate metal or fixed charge, and the layer was put at the interface by hand. The potentials have no explicit long-range electrostatics. PET-MAD's energies favour large dipoles more than r²SCAN's do, so it probably exaggerates differences between layers. The slab's free faces can set its gap. The melt's height is fixed by an assumed volume for each oxide, which the added thickness mostly repeats.", "note": "This is one small glass. Its step scatters from glass to glass by 0.6 to 1.2 V, depending on the layer, so only the mean of many is a prediction. A state's shares are as the DFT code divides it among the atoms, and another division would give other shares.", "zero_of_the_shifts": "The blank only adds HfO₂ to HfO₂, which should shift nothing, yet its vacuum step lies 0.26 ± 0.05 V from that of the stack with no layer, for an unknown cause. So the zero of these shifts is unsure by about that much, and those from the blank were mostly more negative than the measured ones.", "threshold_shift_of_all_cells_V": {"mean": -1.103, "standard_error": 0.084, "cells": 127, "mean_from_the_stack_with_no_layer": -0.842}, "r2SCAN": {"vacuum_step_hafnia_less_silica_eV": -0.752, "slab_gap_eV": 3.52, "highest_filled_state_shares": {"Si": 0.0, "O": 0.87, "Hf": 0.01, "Ra": 0.01, "La": 0.11}, "lowest_empty_state_shares": {"Si": 0.02, "O": 0.48, "Hf": 0.35, "Ra": 0.09, "La": 0.06}, "threshold_shift_V": -0.791, "largest_force_left_eV_per_angstrom": 0.104, "dopants": {"La": {"effective_coordination_number": 4.47, "oxygen_bond_angstrom": 2.357, "share_of_its_oxygens_on_Si": 0.47, "share_of_its_oxygens_on_Hf": 0.53}, "Ra": {"effective_coordination_number": 5.7, "oxygen_bond_angstrom": 2.747, "share_of_its_oxygens_on_Si": 0.08, "share_of_its_oxygens_on_Hf": 0.92}}, "Si_O_Si_bridges": 44, "oxygens_on_one_Si": 8, "O_O_bonds": 0}, "structure_from_the_learned_potentials": {"cell_angstrom": [10.5, 10.5, 30.0], "elements": "Si O Si Si Si O O O O Si O O Si O O O O O Si O O Si O O Si Si O Si O Si O O O O Si O O Si O Si O O O Si Si O Si Si Si O Si O O O Si O O O O O O O O Si O O O O O Si O O Hf O Hf O O O O O O Hf O O O Hf Hf O Hf O O Hf Hf Hf O O Hf O Hf O O Hf Hf Hf O Hf O O O Hf O O Hf Hf Hf O O O O O O Hf O O Hf O O O O O O O O O O Hf O O Hf Hf O O O O O Ra Ra O O La La La La O O O O Ra O Ra O O", "tags": "000010011100010000011100110110011101101110000110110000111001101111001000221212122212212122222111211121122122221122122121122111222221111112111111111111111111111111", "positions_angstrom": [[8.664, 9.329, 6.393], [10.185, 8.838, 6.332], [7.684, 6.596, 6.246], [7.259, 2.282, 8.672], [7.773, 8.868, 11.79], [2.057, 10.131, 6.314], [5.978, 1.662, 7.878], [2.459, 5.952, 11.587], [3.886, 7.9, 12.228], [2.74, 2.338, 9.262], [9.453, 3.037, 5.399], [3.985, 9.291, 7.789], [4.941, 5.082, 6.419], [10.204, 10.211, 9.897], [10.035, 4.465, 7.648], [1.264, 8.725, 8.377], [8.048, 9.364, 7.913], [1.68, 3.224, 8.445], [7.469, 8.053, 8.712], [4.322, 10.316, 13.21], [3.542, 7.346, 9.618], [4.753, 9.312, 12.052], [6.226, 5.941, 5.903], [8.746, 0.332, 5.782], [5.158, 4.4, 9.414], [2.834, 7.447, 11.058], [8.416, 2.32, 7.556], [9.158, 0.711, 10.673], [4.081, 3.187, 9.495], [5.539, 1.998, 6.332], [4.389, 0.881, 6.062], [8.677, 7.713, 12.491], [1.702, 8.605, 10.964], [7.885, 1.393, 9.89], [3.386, 0.126, 7.103], [1.157, 1.094, 13.071], [0.583, 4.896, 10.106], [2.026, 5.938, 6.266], [8.5, 10.299, 11.846], [8.167, 2.695, 14.602], [6.69, 3.659, 9.309], [6.88, 1.986, 5.409], [7.811, 8.13, 5.644], [4.512, 8.522, 9.09], [0.859, 4.606, 8.562], [8.708, 4.226, 14.593], [1.032, 2.05, 11.839], [1.22, 8.806, 6.756], [1.093, 5.058, 11.628], [5.252, 5.062, 10.859], [9.922, 4.499, 6.019], [8.8, 5.603, 5.624], [1.813, 5.718, 7.867], [5.887, 7.891, 8.571], [9.404, 6.705, 11.39], [8.419, 5.62, 10.834], [10.082, 7.556, 10.159], [4.932, 5.23, 8.022], [3.539, 5.602, 5.801], [1.222, 3.623, 12.312], [10.025, 1.979, 11.169], [0.9, 5.006, 5.503], [4.719, 9.523, 10.421], [0.541, 8.818, 9.816], [7.633, 8.377, 10.27], [0.015, 5.996, 12.373], [4.967, 3.49, 6.108], [1.839, 7.519, 6.013], [2.143, 1.826, 10.671], [8.409, 1.913, 5.985], [7.998, 6.759, 7.86], [3.024, 1.074, 8.347], [6.284, 5.359, 23.075], [7.395, 3.61, 22.785], [2.489, 0.338, 20.286], [10.117, 0.107, 22.587], [3.465, 6.884, 18.256], [7.726, 1.86, 24.599], [6.367, 2.214, 20.929], [4.917, 1.857, 24.551], [10.116, 3.602, 22.583], [3.619, 0.107, 24.174], [5.079, 7.468, 15.028], [2.147, 0.106, 22.782], [7.397, 0.112, 22.785], [2.655, 8.915, 17.956], [1.032, 1.856, 23.064], [6.312, 5.47, 20.962], [1.034, 8.857, 23.067], [2.475, 8.858, 24.597], [2.474, 1.859, 24.59], [8.872, 3.607, 24.172], [1.034, 5.356, 23.065], [8.366, 1.564, 17.195], [0.834, 1.467, 20.878], [8.868, 8.652, 20.253], [6.284, 8.861, 23.073], [5.29, 3.373, 18.528], [10.487, 7.231, 20.439], [8.974, 6.092, 19.719], [4.868, 0.11, 22.591], [7.398, 7.091, 20.34], [4.481, 7.205, 20.413], [8.871, 0.109, 24.174], [7.728, 5.358, 24.601], [7.893, 6.287, 14.859], [10.169, 1.858, 24.543], [4.918, 5.358, 24.55], [2.146, 7.107, 22.783], [6.281, 1.86, 23.074], [6.098, 8.549, 20.988], [8.91, 0.948, 19.04], [3.62, 7.106, 24.175], [3.617, 3.607, 24.174], [10.036, 10.424, 20.365], [10.114, 7.106, 22.583], [4.918, 8.856, 24.547], [9.784, 6.45, 15.542], [2.475, 5.357, 24.596], [2.346, 4.91, 14.459], [7.217, 0.029, 16.943], [8.874, 7.107, 24.175], [7.728, 8.863, 24.6], [1.296, 4.285, 17.76], [4.828, 3.459, 20.474], [4.605, 5.062, 16.3], [4.866, 7.107, 22.59], [10.17, 5.355, 24.54], [4.866, 3.607, 22.592], [2.147, 3.609, 22.778], [10.17, 8.852, 24.543], [0.98, 5.493, 20.778], [3.404, 8.84, 20.176], [5.998, 7.149, 18.904], [3.588, 1.957, 20.525], [5.106, 6.925, 16.954], [3.692, 5.274, 20.285], [7.396, 7.11, 22.79], [6.205, 3.994, 16.933], [2.064, 5.504, 18.997], [7.691, 2.176, 13.197], [7.008, 5.89, 16.641], [4.554, 8.939, 17.072], [0.905, 8.958, 21.055], [6.579, 5.418, 13.571], [5.868, 0.162, 19.322], [9.709, 8.592, 16.832], [9.352, 1.871, 15.473], [6.849, 2.52, 15.664], [7.237, 4.042, 11.809], [0.536, 4.573, 15.54], [6.021, 9.634, 15.081], [4.227, 5.748, 13.734], [7.959, 3.363, 17.846], [1.023, 7.273, 18.714], [0.911, 10.124, 18.932], [6.317, 8.964, 12.49], [8.895, 3.486, 20.281], [3.284, 0.288, 18.456], [2.526, 0.733, 15.003], [7.737, 8.263, 15.079], [1.686, 9.193, 16.293]]}, "structure_after_r2SCAN": {"cell_angstrom": [10.5, 10.5, 30.0], "elements": "Si O Si Si Si O O O O Si O O Si O O O O O Si O O Si O O Si Si O Si O Si O O O O Si O O Si O Si O O O Si Si O Si Si Si O Si O O O Si O O O O O O O O Si O O O O O Si O O Hf O Hf O O O O O O Hf O O O Hf Hf O Hf O O Hf Hf Hf O O Hf O Hf O O Hf Hf Hf O Hf O O O Hf O O Hf Hf Hf O O O O O O Hf O O Hf O O O O O O O O O O Hf O O Hf Hf O O O O O Ra Ra O O La La La La O O O O Ra O Ra O O", "tags": "000010011100010000011100110110011101101110000110110000111001101111001000221212122212212122222111211121122122221122122121122111222221111112111111111111111111111111", "positions_angstrom": [[8.664, 9.329, 6.393], [10.185, 8.838, 6.332], [7.684, 6.596, 6.246], [7.259, 2.282, 8.672], [7.788, 8.911, 11.765], [2.057, 10.131, 6.314], [5.978, 1.662, 7.878], [2.502, 6.064, 11.67], [3.867, 8.119, 12.254], [2.743, 2.34, 9.266], [9.453, 3.037, 5.399], [3.985, 9.291, 7.789], [4.941, 5.082, 6.419], [10.216, 10.258, 9.854], [10.035, 4.465, 7.648], [1.264, 8.725, 8.377], [8.048, 9.364, 7.913], [1.68, 3.224, 8.445], [7.469, 8.053, 8.712], [4.485, 10.642, 13.032], [3.537, 7.381, 9.665], [4.798, 9.482, 12.002], [6.226, 5.941, 5.903], [8.746, 0.332, 5.782], [5.163, 4.398, 9.405], [2.846, 7.554, 11.11], [8.416, 2.32, 7.556], [9.179, 0.752, 10.652], [4.088, 3.187, 9.489], [5.539, 1.998, 6.332], [4.389, 0.881, 6.062], [8.638, 7.686, 12.458], [1.681, 8.671, 10.969], [7.877, 1.356, 9.864], [3.386, 0.126, 7.103], [1.121, 1.151, 13.057], [0.663, 4.977, 10.099], [2.026, 5.938, 6.266], [8.569, 10.311, 11.838], [8.33, 3.094, 14.52], [6.692, 3.655, 9.317], [6.88, 1.986, 5.409], [7.811, 8.13, 5.644], [4.512, 8.522, 9.09], [0.859, 4.606, 8.562], [8.776, 4.627, 14.249], [1.022, 2.099, 11.824], [1.22, 8.806, 6.756], [1.163, 5.129, 11.631], [5.237, 5.129, 10.809], [9.922, 4.499, 6.019], [8.8, 5.603, 5.624], [1.813, 5.718, 7.867], [5.887, 7.891, 8.571], [9.429, 6.708, 11.339], [8.458, 5.612, 10.79], [10.073, 7.603, 10.134], [4.932, 5.23, 8.022], [3.539, 5.602, 5.801], [1.256, 3.678, 12.279], [10.03, 2.038, 11.116], [0.9, 5.006, 5.503], [4.747, 9.585, 10.358], [0.542, 8.862, 9.811], [7.657, 8.392, 10.257], [0.061, 6.078, 12.331], [4.967, 3.49, 6.108], [1.839, 7.519, 6.013], [2.147, 1.842, 10.671], [8.409, 1.913, 5.985], [7.998, 6.759, 7.86], [3.024, 1.074, 8.347], [6.52, 6.102, 22.962], [7.632, 4.352, 22.672], [2.675, 1.053, 20.106], [10.354, 0.849, 22.474], [3.734, 7.566, 18.183], [7.963, 2.603, 24.486], [6.584, 2.911, 20.856], [5.154, 2.599, 24.438], [10.352, 4.345, 22.47], [3.856, 0.849, 24.061], [5.215, 8.022, 14.952], [2.384, 0.848, 22.669], [7.634, 0.854, 22.673], [2.895, 9.573, 17.819], [1.269, 2.599, 22.951], [6.576, 6.223, 20.853], [1.27, 9.599, 22.954], [2.712, 9.6, 24.484], [2.711, 2.602, 24.477], [9.108, 4.349, 24.059], [1.27, 6.098, 22.952], [8.584, 2.168, 17.139], [1.062, 2.198, 20.762], [9.11, 9.405, 20.185], [6.521, 9.603, 22.96], [5.704, 4.056, 18.459], [10.736, 8.0, 20.313], [9.229, 6.901, 19.529], [5.104, 0.852, 22.478], [7.654, 7.845, 20.24], [4.735, 7.921, 20.294], [9.108, 0.851, 24.061], [7.965, 6.1, 24.488], [8.034, 6.819, 14.616], [10.406, 2.6, 24.431], [5.155, 6.1, 24.437], [2.383, 7.849, 22.67], [6.518, 2.602, 22.962], [6.33, 9.272, 20.886], [9.018, 1.72, 19.036], [3.857, 7.848, 24.062], [3.854, 4.349, 24.061], [10.232, 11.18, 20.246], [10.351, 7.848, 22.47], [5.154, 9.599, 24.434], [9.868, 6.849, 15.347], [2.711, 6.099, 24.483], [2.438, 4.928, 14.532], [7.518, 0.577, 16.821], [9.11, 7.849, 24.062], [7.964, 9.605, 24.488], [1.412, 5.02, 17.753], [5.076, 4.137, 20.369], [4.811, 5.68, 16.313], [5.103, 7.85, 22.478], [10.406, 6.097, 24.427], [5.103, 4.349, 22.479], [2.383, 4.351, 22.666], [10.406, 9.594, 24.43], [1.215, 6.259, 20.69], [3.674, 9.574, 20.04], [6.27, 7.906, 18.792], [3.82, 2.658, 20.349], [5.361, 7.568, 16.882], [3.952, 5.967, 20.187], [7.632, 7.853, 22.678], [6.523, 4.639, 16.814], [2.295, 6.211, 18.93], [7.759, 2.34, 13.248], [7.23, 6.544, 16.491], [4.808, 9.606, 16.94], [1.169, 9.721, 20.937], [6.515, 5.717, 13.628], [6.039, 0.819, 19.214], [9.917, 9.096, 16.676], [9.602, 2.45, 15.423], [7.053, 3.025, 15.649], [7.128, 4.247, 11.916], [0.524, 4.918, 15.561], [6.238, 10.198, 14.943], [4.232, 6.143, 13.953], [8.354, 4.094, 17.584], [1.308, 8.008, 18.616], [1.045, 10.851, 18.795], [6.334, 9.035, 12.426], [9.095, 4.297, 20.148], [3.428, 0.988, 18.266], [2.746, 1.294, 14.863], [7.917, 8.79, 14.846], [1.91, 9.746, 16.186]]}, "run_times": ["melt and quench of 2 cells with the learned potential PET-MAD, 64 runs (162 atoms): 2,928 to 5,736 s each on 4 vCPUs (AMD EPYC, Intel Xeon).", "r²SCAN relaxation, 128 runs (162 atoms): 255 to 2,929 s each on 16 vCPUs (AMD EPYC, Intel Xeon).", "HSE06 single point, 4 runs (162 atoms): 498 to 577 s each on 16 vCPUs (AMD EPYC)."]}